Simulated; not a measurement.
{"formula": "Lu2Ge2O7", "space_group": "P-1", "property": "point defect", "of": {"defect": "O vacancy", "site": ["O", "2i", 0.0385, 0.9008, 0.6403]}, "method": {"name": "HSE06 supercell at one k-point, with the atoms held where r²SCAN left them after a search in PBEsol, and corrected for its size", "program": "VASP 6.6.1, with our DFT code for the band gap and the permittivities, and pydefect 0.10.1 for the correction", "known_error": "Seven anion vacancies' levels were 0.5 eV from measured ones on average."}, "notes": ["The remaining notes are on the crystal's structure and ground state.", "The gap in r²SCAN is typically 20 to 30% too narrow, by our tests."], "caution": "Some of these results are doubtful; see the notes after them.", "structure": {"cell": {"a": 6.583, "b": 6.795, "c": 6.824, "alpha": 83.87, "beta": 63.16, "gamma": 82.19}, "sites": [["Lu", "2i", 0.2313, 0.4462, 0.2434], ["Lu", "2i", 0.2447, 0.8444, 0.8366], ["Ge", "2i", 0.2302, 0.9387, 0.3514], ["Ge", "2i", 0.298, 0.3336, 0.7299], ["O", "2i", 0.0385, 0.9008, 0.6403], ["O", "2i", 0.1369, 0.1613, 0.9271], ["O", "2i", 0.1435, 0.4632, 0.5959], ["O", "2i", 0.2555, 0.7657, 0.1692], ["O", "2i", 0.3516, 0.5114, 0.87], ["O", "2i", 0.3921, 0.1442, 0.2453], ["O", "2i", 0.4481, 0.7937, 0.4518]], "relaxed_in": "r²SCAN", "starting_structure": "a calculated one from the Open Quantum Materials Database"}, "values": {"host_band_gap_eV": 5.3, "stable_charges": [2, 0], "further_charges_may_be_stable": true, "transition_levels": [{"charges": "+2/0", "above_valence_band_eV": 3.33, "below_conduction_band_eV": 1.98}]}, "ground_state": {"method": "r²SCAN", "program": "our DFT code", "energy_above_hull_meV_per_atom": 46, "magnetic_order": "none"}, "notes_on_the_results": {"notes": ["Charges from +2 to 0 were calculated, in a supercell of 88 atoms whose images lie 9.9 Å apart. There, at one mean-value k-point, away from Γ, VASP relaxed nine defect structures with PBEsol, and then, with r²SCAN, the best at each charge that the defect held. A relaxation stops, often at its first step in the second functional, once it is predicted to gain under 4 meV more in the first or 8 meV in the second, and that gain is counted. One that runs out of steps may have up to 50 meV left. The size correction (after Kumagai and Oba) uses a static permittivity of 11.0 to 14.9 by axis. Of three sites it is on the one that is lowest at a charge of +2, by 0.71 and 1.43 eV in PBEsol. Its other charges were started only there, and on another site its levels may differ. Of the seven sites that O has, only three were calculated.", "VASP then ran HSE06 on three of the defect's structures and on the perfect cell, with the atoms held. Those are the states that were stable in r²SCAN or might become so, and the hybrid hasn't tested any other charge. The valence-band top is the perfect cell's highest level, moved by r²SCAN's step from its k-point to the true top, and the gap of 5.3 eV is HSE06's by our DFT code.", "As the Fermi level rises through the gap, the defect's charge goes from +2 to 0. (+2/0) lies 3.33 eV above the valence-band top and 1.98 eV below the conduction-band bottom. It takes more than one electron at once (negative U), and there the charge +1 lies 0.26 eV higher. No negative state was found to be stable in the gap.", "Counting from the valence-band top, the study from r²SCAN's energies, in the same gap, has (+2/0) at 3.22 eV.", "At a charge of +2, its 2 nearest Ge (at first 1.81 to 1.93 Å away) move about 0.25 Å outwards. At a charge of 0, its 2 nearest Ge (at first 1.81 to 1.93 Å away) move by up to 0.2 Å inwards.", "No run was made at a negative charge, since the search stops where PBEsol shows no level of the defect's own for more electrons, so such a state isn't ruled out.", "HSE06 often makes so wide a gap too narrow, by a few tenths of an eV or, in the widest, by over 2 eV, so levels may lie further from one edge or both than is given, and one just inside the true gap may be missed.", "The remaining notes are on the crystal's structure and ground state.", "The crystal's relaxation began in space group P1 with 22 atoms in the primitive cell, and ended within 0.03 Å of the higher symmetry of space group P-1.", "The crystal lies 46 meV per atom above another structure of this formula, one built by analogy with a form of Ho₂Ge₂O₇, in space group Fd-3m.", "Another structure of this formula, a measured one (COD 1563634) in space group P4_12_12, lies 28 meV per atom below the crystal."]}, "run_times": {"this_property": ["Our DFT code, r²SCAN single point (22 atoms, 36 k-points): 20 s on 4 vCPUs (AMD EPYC).", "Our DFT code, r²SCAN single point (22 atoms, 180 k-points): 25 s on 16 vCPUs (AMD EPYC).", "Our DFT code, HSE06 single point with band energies (22 atoms, 3×3×3 k-mesh, bands at 1 k-point): 1.9 min on 16 vCPUs (AMD EPYC).", "Our DFT code, r²SCAN single point with band energies (22 atoms, 80 k-points, bands at 4 k-points): 16 s on 16 vCPUs (AMD EPYC).", "Our DFT code, r²SCAN DFPT Γ-point phonons, permittivity and Born charges with their ground state (22 atoms, 36 k-points, further k-points of its own for the field's response): 54 s on 16 vCPUs (AMD EPYC).", "pydefect, finite-size charge corrections, 10 runs: 2 to 3 s each on 4 vCPUs, summing to 22 s.", "Its runs, timed or not, include those on the perfect crystal, and the semilocal search for the defect's structures."]}}